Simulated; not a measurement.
{"formula": "CaBi2PdO6", "space_group": "R3", "property": "surface energy and band edges", "of": {"face": "(1 0 -1 1)", "terminations": ["half a plane of O, with Ca at 0.87 Å beneath it as cut", "half a plane of O, with Bi at 0.17 Å beneath it as cut"]}, "method": {"name": "r²SCAN on a slab", "program": "dft"}, "notes": ["The cut leaves half of one plane on each side, and a face that ends in a whole plane can have very different values.", "The cut breaks 10.1 Bi–O (2.32 to 2.49 Å), 8.4 Ca–O (2.22 to 2.36 Å) and 1.7 Pd–O (2.06 Å) bonds per nm², for the two new faces together.", "The slab's two sides differ, so its energy and stress are their means, and any pair of numbers is in the order of the terminations.", "The slab is bare and stoichiometric. A learned potential (PET-OMat) chose its cut and starting positions, from which r²SCAN relaxed it, with its middle held.", "The values leave out spin–orbit coupling.", "The remaining notes are on the crystal's structure and ground state.", "In our tests on compounds of Rh, Ir, Pd, Pt or Au with oxygen or a halogen, the gap in r²SCAN was typically 30 to 50% narrower than HSE06's, which may itself be too wide."], "caution": "Some of these results are doubtful; see the notes after them.", "values": {"mean_surface_energy_J_per_m2": null, "ionisation_energy_eV": null, "electron_affinity_eV": null}, "structure": {"cell": {"a": 5.8, "c": 14.47}, "sites": [["Ca", "3a", 0, 0, 0], ["Bi", "3a", 0, 0, 0.2189], ["Bi", "3a", 0, 0, 0.7254], ["Pd", "3a", 0, 0, 0.5151], ["O", "9b", 0.0062, 0.4121, 0.7779], ["O", "9b", 0.0457, 0.7636, 0.602]], "relaxed_in": "r²SCAN", "starting_structure": "a calculated one from the Alexandria database", "slab": {"atoms": 100, "thickness_A": 23.7, "surface_cell": {"a": 5.8, "b": 10.21, "gamma": 90.0}}}, "ground_state": {"method": "r²SCAN", "program": "dft", "energy_above_hull_meV_per_atom": 58, "magnetic_order": "none"}, "notes_on_the_results": {"notes": ["More than 3.5 Å below the face, neighbouring atoms move 0.8 Å against each other as the slab relaxes, so it may no longer be a piece of this crystal. So its figures are unreliable, and none is given as a value."], "on_the_method": {"known_error": "None applies, since it gives no value."}}, "run_times": {"this_property": ["The learned potential PET-OMat, first guess at the structure, which DFT may not use (10 atoms): 9 s on 4 vCPUs (AMD EPYC).", "The learned potential PET-OMat, screening and relaxations of candidate slabs, 4 runs (at most 128 atoms): from 68 s (1 face) to 6.5 min (14 faces) on 16 vCPUs, summing to 12 min.", "r²SCAN single point, 22 runs: from 12 s (20 atoms, 72 k-points) to 13 min (100 atoms, 60 k-points, cell with vacuum) on 16 vCPUs, summing to 59 min.", "r²SCAN single point, 8 runs: from 11 s (10 atoms, 108 k-points) to 38 s (10 atoms, 225 k-points) on 4 vCPUs (AMD EPYC), summing to 2.9 min.", "r²SCAN relaxation in a fixed cell, 7 runs (cell with vacuum): from 20 s (30 atoms, 9 k-points, 7 steps) to 8.9 min (100 atoms, 28 k-points, 8 steps) on 16 vCPUs, summing to 16 min.", "r²SCAN single point with band energies, 3 runs (cell with vacuum): from 91 s (50 atoms, 25 k-points, bands at 38 k-points) to 11 min (100 atoms, 60 k-points, bands at 22 k-points) on 16 vCPUs, summing to 14 min.", "r²SCAN single point with band energies, 2 runs (10 atoms, bands at 1 k-point): 8 s (4×4×4 k-mesh) and 9 s (5×5×5 k-mesh) on 4 vCPUs (AMD EPYC).", "HSE06 single point with band energies (10 atoms, 5×5×5 k-mesh, bands at 3 k-points): 27 s on 16 vCPUs (AMD EPYC).", "HSE06 single point, 2 runs (cell with vacuum): 41 s (30 atoms, 9 k-points) and 69 s (40 atoms, 6 k-points) on 16 vCPUs (AMD EPYC).", "Together these used 28 vCPU-hours.", "These runs were for 6 cuts of its faces together."]}}